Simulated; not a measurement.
{"formula": "La2CuZn", "space_group": "Fm-3m", "property": "plasma frequency and Fermi velocity", "method": {"name": "r²SCAN", "program": "The DFT code and BoltzTraP2 26.3.1", "known_error": "In our tests on 28 metals, its plasma frequencies missed the measured ones by 13% in the median and were mostly too high, most of all in the magnets Fe and FeSn, at 1.7 and 2.6 times the measured."}, "notes": ["BoltzTraP2 interpolated the bands from 195 irreducible k-points. The sums over the Fermi surface are at 300 K, without spin–orbit coupling. The plasma frequency is Drude's, unscreened. All electrons are taken to have one mean free path λ, which isn't calculated. Correlations that make electrons heavier are left out."], "structure": {"cell": {"a": 7.412}, "sites": [["La", "8c", 0.25, 0.25, 0.25], ["Cu", "4a", 0, 0, 0], ["Zn", "4b", 0.5, 0.5, 0.5]], "relaxed_in": "r²SCAN", "starting_structure": "a calculated one from the Alexandria database"}, "values": {"plasma_frequency_eV": 4.66, "rms_fermi_velocity_1e5_m_per_s": 4.31, "resistivity_times_mean_free_path_1e-16_ohm_m2": 11.8}, "ground_state": {"method": "r²SCAN", "program": "dft", "energy_above_hull_meV_per_atom": 43, "magnetic_order": "none"}, "notes_on_the_results": {"notes": ["On their own k-mesh, these sums have 1.14 states per eV and atom at the Fermi level.", "The remaining notes are on the crystal's structure and ground state.", "Another structure of this formula, one built by analogy with a form of Tb₂CuZn, in space group P4/mmm, lies 12 meV per atom below the crystal."]}, "run_times": {"this_property": ["r²SCAN single point with band energies, 5 runs (4 atoms, 432 k-points): from 8 s (bands at 35 k-points) to 22 s (bands at 320 k-points) on 4 vCPUs (Intel Xeon), summing to 76 s.", "BoltzTraP2, band interpolation and Boltzmann transport, 3 runs (4 atoms, 5 bands): from 6 s (35 irreducible k-points) to 10 s (195 irreducible k-points) on 4 vCPUs (AMD EPYC), summing to 23 s.", "Together these used 6.6 vCPU-minutes."]}}